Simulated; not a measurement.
{"formula": "MnSiN2", "space_group": "Pna2_1", "property": "electric field gradients and quadrupole couplings", "method": {"name": "r²SCAN", "program": "dft", "known_error": "In our tests on 74 crystals, none a known magnet or with a U, 83 quadrupole couplings lay typically 10% from the measured ones, but small ones can be far off, and in four salts with nearly degenerate d orbitals Fe's Mössbauer splittings were mostly 1.6 to 3 times too large."}, "notes": ["The gradients are for atoms at rest. Vzz is the tensor's principal value of largest size. A coupling is the size of eQVzz/h, for the isotope's tabulated quadrupole moment Q (Stone, IAEA, INDC(NDS)-0833, 2021). A site's number counts its element's sites in the structure's order.", "The gradients are those of the magnetic state, whose order, uneven filling of the orbitals or slight distortion can give a site a gradient or an asymmetry that the structure's symmetry forbids. Where it makes a site's atoms differ, the largest is given. An NQR line leaves out the hyperfine field of that order, which would split it.", "The remaining notes are on the crystal's structure and ground state.", "A real form can lie above another if it is made at high pressure or temperature. DFT can also misrank two forms, as r²SCAN puts rutile above anatase, and hcp Co above bcc.", "r²SCAN can choose the wrong magnetic order, or give one to a crystal that really has none."], "caution": "Some of these results are doubtful; see the notes after them.", "structure": {"cell": {"a": 5.234, "b": 6.446, "c": 5.074}, "sites": [["Mn", "4a", 0.077, 0.1252, 0], ["Si", "4a", 0.0692, 0.6249, 0.0028], ["N", "4a", 0.0511, 0.5926, 0.3441], ["N", "4a", 0.1112, 0.1579, 0.413]], "relaxed_in": "r²SCAN", "starting_structure": "a measured one from the Crystallography Open Database"}, "values": {"sites": {"Mn": {"Vzz_1e21_V_per_m2": -2.35, "asymmetry": 0.99, "isotope": "55Mn", "quadrupole_coupling_size_MHz": 18.8, "highest_NQR_line_MHz": 4.98}, "Si": {"Vzz_1e21_V_per_m2": 0.38, "asymmetry": 0.88}, "N1": {"Vzz_1e21_V_per_m2": 1.67, "asymmetry": 0.84, "isotope": "14N", "quadrupole_coupling_size_MHz": 0.823, "highest_NQR_line_MHz": 0.791}, "N2": {"Vzz_1e21_V_per_m2": 1.4, "asymmetry": 0.49, "isotope": "14N", "quadrupole_coupling_size_MHz": 0.693, "highest_NQR_line_MHz": 0.605}}}, "ground_state": {"method": "r²SCAN", "program": "dft", "energy_above_hull_meV_per_atom": 7, "magnetic_order": "antiferromagnetic"}, "notes_on_the_results": {"notes": ["By Löwdin's projections, Mn's d orbitals hold 5.34 electrons, and dxy + dx²−y² − (dxz + dyz)/2 − dz² is −0.03, with z along the axis of Vzz. These counts move charge from anions to cations, so they compare only between sites with like neighbours, and to about 0.03 electron. A positive imbalance makes Vzz more positive, but uneven p orbitals, which aren't counted, often outweigh it.", "Where the asymmetry is near 1, Vzz's sign and axis say little.", "The remaining notes are on the crystal's structure and ground state.", "The crystal lies 7 meV per atom above another structure of this formula, one from our own calculations in space group I-42d.", "Without a U, the gap in r²SCAN of a compound with moments on an open d shell can be several times too narrow."]}, "run_times": {"this_property": ["r²SCAN single point with electric field gradients (16 atoms, 200 k-points, spin-polarised): 21 s on 16 vCPUs (AMD EPYC).", "r²SCAN single point (16 atoms, 200 k-points, spin-polarised): 33 s on 16 vCPUs (AMD EPYC).", "Together these used 14 vCPU-minutes."]}}